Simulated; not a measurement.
{"formula": "H2S", "space_group": "I4_1/acd", "property": "relaxed structure and formation energy", "method": {"name": "r²SCAN+rVV10", "program": "dft", "known_error": "On molecular and organic crystals with hydrogen in our tests, none with a Hubbard U, it put 14 formation energies 0.1 eV per atom below their measured enthalpies, and made volumes 5% too small, on average. Its competing phases and elements may have used any of our builds. Put on one zero, their energies agreed within 0.13 meV per atom in nine of ten, but about one magnetic run in fifty ended in another state."}, "notes": ["The hull is built from a list of measured and predicted phases of these elements, in the same method. Most of those were relaxed by a learned potential and then loosely by DFT, which in a few left the potential's cell as it was.", "The formation energy leaves out zero-point energy, which matters with so much hydrogen.", "The cohesive energy is relative to free atoms, and not to free molecules.", "In a crystal of molecules, the gap in r²SCAN+rVV10 was typically 35 to 45% narrower than by G₀W₀ in our tests."], "caution": "Some of these results are doubtful; see the notes after them.", "values": {"formation_energy_eV_per_atom": -0.134, "energy_above_hull_meV_per_atom": 41, "cohesive_energy_eV_per_atom": 2.72, "band_gap_eV": 3.52, "gap_is_direct": false, "least_direct_gap_eV": 3.65, "density_g_per_cm3": 1.2, "volume_Å3_per_atom": 15.67, "magnetic_order": "none", "dimensions_of_bonding": 0, "is_polar": false, "nearest_neighbours_Å": {"H–S": 1.34}, "neighbours": {"H": "1 S at 1.34 Å, facing 1 S at 2.98 Å (S–H···S 151°)", "S": "2 H at 1.34 Å (94° apart)"}, "lowest_mixture_of_other_formulas": [{"formula": "H3S2", "space_group": "P1", "share_of_atoms": 0.833, "formation_energy_eV_per_atom": -0.129, "structure_is_from": "Alexandria"}, {"formula": "H2", "space_group": "I4/mmm", "share_of_atoms": 0.167, "formation_energy_eV_per_atom": -0.004, "structure_is_from": "the Materials Project"}], "energy_above_that_mixture_meV_per_atom": -26}, "measured": ["Measured on H2S (phase not stated): density 1.217 g/cm³ (78 K).", "Measured on H2S (P42): volume 15.50 Å³/atom (diffraction)."], "structure": {"origin_choice": 2, "cell": {"a": 8.049, "c": 11.613}, "sites": [["H", "32g", 0.0192, -0.0091, 0.3344], ["S", "16e", 0.4053, 0, 0.25]], "relaxed_in": "r²SCAN+rVV10", "before_relaxation": {"source": "a calculated one from the Materials Project", "space_group": "I4_1/acd", "origin_choice": 2, "cell": {"a": 9.012, "c": 12.247}, "sites": [["H", "32g", 0.0773, 0.0323, 0.3261], ["S", "16e", 0.4741, 0, 0.25]]}}, "notes_on_the_results": {"notes": ["DFT reaches this structure both by itself and after a learned potential has taken the relaxation's first steps. No distortion of lower symmetry was looked for, except any that an order of spins or orbitals brings, so the crystal may be unstable against one.", "The crystal's relaxation moved far from the starting structure.", "The strongest bonds, judged by their lengths, form separate H₂S groups, and the shortest contact between those is H–H at 2.69 Å. Between atoms other than H it is S–S at 3.40 Å.", "The formation energy is relative to H₂ molecules and orthorhombic S₈.", "The crystal lies 41 meV per atom above another structure of this formula, one from the Materials Project in space group Pbcm. That structure has a formation energy of −0.175 eV per atom and 14.0 Å³ per atom, and is listed with 24 atoms in its primitive cell. It is made of separate H₂S molecules with the same bonds as the crystal's. On its own mesh of k-points, that structure's gap is 4.9 eV in r²SCAN+rVV10. The Materials Project or the COD lists a sample in that space group.", "No moments survive from a start with parallel spins.", "The band gap is indirect, from the zone-boundary point k = (0, 0, 1) to Γ. The least direct gap lies at Γ. Here k is in the reciprocal axes of the conventional cell."]}, "run_times": {"relaxation_and_ground_state": ["r²SCAN+rVV10 single point, 2 runs (24 atoms, 3×3×3 k-mesh, spin-polarised): 10 to 12 s each on 4 vCPUs (Intel Xeon).", "r²SCAN+rVV10 relaxation, 3 runs (24 atoms): from 5 s (3×3×3 k-mesh, 8 steps) to 11 s (16 k-points, 8 steps) on 16 vCPUs, summing to 26 s.", "r²SCAN+rVV10 relaxation (24 atoms, 16 k-points, 7 steps): 24 s on 4 vCPUs (Intel Xeon).", "r²SCAN+rVV10 single point with band energies, 2 runs (24 atoms, 3×3×3 k-mesh): 9 s (bands at 12 k-points) and 10 s (bands at 37 k-points) on 4 vCPUs (Intel Xeon).", "Together these used 11 vCPU-minutes."]}}